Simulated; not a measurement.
{"formula": "Rb2MnU3O12", "space_group": "R-3m", "property": "electric field gradients and quadrupole couplings", "method": {"name": "r²SCAN+U (U = 1.7 eV on Mn and 1 eV on uranium)", "program": "dft", "known_error": "In our tests on 74 crystals, none a known magnet or with a U, 83 quadrupole couplings lay typically 10% from the measured ones, but small ones can be far off, and in four salts with nearly degenerate d orbitals Fe's Mössbauer splittings were mostly 1.6 to 3 times too large."}, "notes": ["The gradients are for atoms at rest. Vzz is the tensor's principal value of largest size. A coupling is the size of eQVzz/h, for the isotope's tabulated quadrupole moment Q (Stone, IAEA, INDC(NDS)-0833, 2021). A site's number counts its element's sites in the structure's order.", "Spin–orbit coupling is left out, which can move the gradients at and beside U. In our tests it moved some heavy elements' by next to nothing, and Bi's in Bi₂Se₃ by over half.", "The gradients are those of the magnetic state, whose order, uneven filling of the orbitals or slight distortion can give a site a gradient or an asymmetry that the structure's symmetry forbids. Where it makes a site's atoms differ, the largest is given. An NQR line leaves out the hyperfine field of that order, which would split it.", "The remaining notes are on the crystal's structure and ground state.", "In our tests on oxides, the gap in r²SCAN with a U missed measured ones by 0.5 eV on average, and was about as often too wide as too narrow.", "With spin–orbit coupling a gap in r²SCAN+U is usually too narrow, so it needn't be nearer the real one than the gap without.", "r²SCAN+U can choose the wrong magnetic order, or give one to a crystal that really has none."], "caution": "The crystal's structure or ground state is in some doubt; see the notes after the results.", "values": {"sites": {"Rb": {"Vzz_1e21_V_per_m2": 0.33, "asymmetry": 0.0, "isotope": "87Rb", "quadrupole_coupling_size_MHz": 1.07, "highest_NQR_line_MHz": 0.537}, "Mn": {"Vzz_1e21_V_per_m2": 0.44, "asymmetry": 0.02, "Vzz_axis": "along c", "isotope": "55Mn", "quadrupole_coupling_size_MHz": 3.53, "highest_NQR_line_MHz": 1.06}, "U": {"Vzz_1e21_V_per_m2": null}, "O1": {"Vzz_1e21_V_per_m2": 6.64, "asymmetry": 0.26, "isotope": "17O", "quadrupole_coupling_size_MHz": 4.11, "highest_NQR_line_MHz": 1.22}, "O2": {"Vzz_1e21_V_per_m2": 2.11, "asymmetry": 0.73, "isotope": "17O", "quadrupole_coupling_size_MHz": 1.3, "highest_NQR_line_MHz": 0.361}}}, "structure": {"cell": {"a": 7.826, "c": 17.489}, "sites": [["Rb", "6c", 0, 0, 0.3679], ["Mn", "3a", 0, 0, 0], ["U", "9d", 0.5, 0, 0.5], ["O", "18h", 0.1153, 0.8847, 0.9397], ["O", "18h", 0.128, 0.872, 0.1989]], "relaxed_in": "r²SCAN+U (U = 1.7 eV on Mn and 1 eV on uranium)", "starting_structure": "a calculated one from the Alexandria database"}, "ground_state": {"method": "r²SCAN+U", "program": "dft", "energy_above_hull_meV_per_atom": 45, "magnetic_order": "antiferromagnetic", "kind_of_order_is_decided_in_this_method": false}, "notes_on_the_results": {"notes": ["In 10²¹ V/m², Vzz comes out as +12.8 (asymmetry 0.78) at U. That isn't given as a value, since the f shell may be partly filled, and this calculation can't be relied on for which of its orbitals are filled.", "By Löwdin's projections, Mn's d orbitals hold 4.93 electrons, and dxy + dx²−y² − (dxz + dyz)/2 − dz² is −0.02, with z along the axis of Vzz. These counts move charge from anions to cations, so they compare only between sites with like neighbours, and to about 0.03 electron. A positive imbalance makes Vzz more positive, but uneven p orbitals, which aren't counted, often outweigh it.", "The remaining notes are on the crystal's structure and ground state.", "The magnetic order is undecided, since the lowest states are too close to rank with confidence. The spins lie 7.4 Å or more apart and hardly couple, so they would be paramagnetic at all but the lowest temperatures.", "The ground state's band edges weren't searched for again with spin–orbit coupling, so its gap with that may be too wide."]}, "run_times": {"this_property": ["r²SCAN+U single point with electric field gradients (36 atoms, 108 k-points, spin-polarised): 1.8 min on 16 vCPUs (Intel Xeon).", "r²SCAN+U single point (36 atoms, 108 k-points, spin-polarised): 2.2 min on 16 vCPUs (Intel Xeon).", "Together these used 63 vCPU-minutes."]}}